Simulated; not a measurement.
{"formula": "Cu3AsS4", "space_group": "Pmn2_1", "property": "band gap", "method": {"name": "HSE06, without phonons or spin–orbit coupling, but for the values that name the coupling", "program": "dft", "known_error": "In our tests on 80 compounds of Cu or Ag, HSE06 missed the measured gap by 0.35 eV on average, and was usually too narrow."}, "notes": ["The change that spin–orbit coupling makes to the gap is from HSE06 made self-consistent with it."], "values": {"band_gap_eV": 0.95, "gap_type": "direct", "valence_top_at": "Γ", "conduction_bottom_at": "Γ", "least_direct_gap_eV": 0.95, "band_gap_with_spin_orbit_eV": 0.94, "least_direct_gap_with_spin_orbit_eV": 0.94}, "measured": ["Measured: band gap 1.36 eV.", "Measured: band gap 1.24 eV.", "Measured: smallest direct gap 1.44 eV (optical and photocurrent spectra)."], "structure": {"cell": {"a": 7.375, "b": 6.408, "c": 6.125}, "sites": [["Cu", "2a", 0, 0.1597, 0], ["Cu", "4b", 0.2493, 0.3284, 0.5047], ["As", "2a", 0, 0.8298, 0.4982], ["S", "2a", 0, 0.1573, 0.372], ["S", "2a", 0, 0.8269, 0.8647], ["S", "4b", 0.2489, 0.6625, 0.3748]], "relaxed_in": "r²SCAN", "starting_structure": "a measured one from the Crystallography Open Database"}, "ground_state": {"method": "r²SCAN", "program": "dft", "energy_above_hull_meV_per_atom": 24, "band_gap_eV": 0.16, "magnetic_order": "none"}, "run_times": {"this_property": ["HSE06 single point with band energies, 4 runs (16 atoms): from 1.7 min (54 k-points, bands at 2 k-points) to 2.4 min (3×3×3 k-mesh, bands at 7 k-points) on 16 vCPUs, summing to 7.9 min.", "HSE06 single point, 2 runs (16 atoms): 58 s (54 k-points) and 62 s (3×3×3 k-mesh) on 16 vCPUs.", "r²SCAN+SOC single point with band energies (16 atoms, 48 k-points, with a search for the band edges): 11 min on 16 vCPUs (AMD EPYC).", "HSE06+SOC single point (16 atoms, 3×3×3 k-mesh): 11 min on 16 vCPUs (AMD EPYC).", "HSE06+SOC single point with band energies (16 atoms, 3×3×3 k-mesh, bands at 7 k-points): 6.4 min on 32 vCPUs (AMD EPYC).", "Together these used 12 vCPU-hours."]}}